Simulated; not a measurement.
{"formula": "Ti3CN2", "space_group": "Immm", "property": "Bader charges", "method": {"name": "r²SCAN, with Bader's analysis of the density", "program": "our DFT code", "known_error": "In our tests on over 100 crystals, our DFT code's and VASP's mean charges of an element differed by 0.01 e in the median, and by about 0.3 e at most, in perchlorates, where our DFT code's match a calculation with all the electrons."}, "notes": ["A Bader charge is not an oxidation state: in a salt it's usually smaller, and in an alloy it also counts how the atoms share the space.", "Our own script averages the atoms' charges, and gives any maximum of the density on a bond between two like atoms of a non-metal or metalloid to those atoms.", "Electrons between the atoms, as in an electride, count as an atom's unless the density has a maximum there."], "values": {"mean_charges_e": {"Ti": 1.84, "C": -1.93, "N": -1.79}, "mean_basin_volumes_Å3": {"Ti": 7.7, "C": 12.2, "N": 11.4}}, "structure": {"cell": {"a": 3.014, "b": 4.256, "c": 9.058}, "sites": [["Ti", "2a", 0, 0, 0], ["Ti", "4i", 0, 0, 0.336], ["C", "2d", 0.5, 0, 0.5], ["N", "4j", 0.5, 0, 0.1659]], "relaxed_in": "r²SCAN", "starting_structure": "a calculated one from the Alexandria database"}, "ground_state": {"method": "r²SCAN", "program": "our DFT code", "energy_above_hull_meV_per_atom": 0, "magnetic_order": "none"}, "run_times": {"this_property": ["Our DFT code, r²SCAN single point with Bader charges (6 atoms, 1,536 k-points): 8 s on 4 vCPUs (AMD EPYC)."]}}